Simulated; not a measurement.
{"formula": "MgInAlO4", "space_group": "P4_122", "property": "piezoelectric response", "method": {"name": "r²SCAN, from the Berry phases and stresses of strained cells, the Born charges and the vibrations at Γ, at 0 K", "program": "dft", "known_error": "In our tests of r²SCAN on three crystals like wurtzite, d₃₃ was 2 to 20% from the measured one, and a soft crystal's coefficients, or those whose electrons' and atoms' parts largely cancel, can be much further off."}, "notes": ["The coefficients are the independent ones of one domain, in Voigt's notation, with x along a and y in the plane of a and b. e is for a held strain, and d for a free crystal. Both change sign in the inverted crystal.", "The remaining notes are on the crystal's structure and ground state.", "The gap in r²SCAN is typically 20 to 30% too narrow, by our tests."], "caution": "Some of these results are doubtful; see the notes after them.", "structure": {"cell": {"a": 6.01, "c": 8.382}, "sites": [["Mg", "4a", 0, 0.2541, 0], ["In", "4c", 0.2503, 0.2503, 0.375], ["Al", "4b", 0.5, 0.2535, 0], ["O", "8d", 0.039, 0.2668, 0.7528], ["O", "8d", 0.2671, 0.4764, 0.9782]], "relaxed_in": "r²SCAN", "starting_structure": "a calculated one from the Open Quantum Materials Database"}, "values": {"largest_longitudinal_e_C_per_m2": 0.0, "largest_longitudinal_d_pC_per_N": 0.0, "largest_shear_d_pC_per_N": 0.1, "size_of_hydrostatic_d_pC_per_N": 0.0, "largest_longitudinal_g_mV_m_per_N": 0.0, "largest_thickness_coupling_k2_percent": 0.0, "largest_shear_thickness_coupling_k2_percent": 0.0, "largest_clamped_film_e31f_C_per_m2": 0.01, "largest_harvesting_figure_GPa": 0.0, "e_C_per_m2": {"e14": -0.01}, "d_pC_per_N": {"d14": -0.1}, "elastic_constants_GPa": {"C11": 316, "C12": 82.4, "C13": 157, "C33": 221, "C44": 120, "C66": 41.3}}, "ground_state": {"method": "r²SCAN", "program": "dft", "energy_above_hull_meV_per_atom": 26, "magnetic_order": "none"}, "notes_on_the_results": {"notes": ["Its symmetry allows a shear response alone, and no longitudinal one. Of e₁₄, 0.00 comes from the electrons with the atoms held, and −0.01 from the atoms' shifts.", "A plate's most nearly longitudinal thickness vibration has a coupling k² of under 0.1%, however the plate is cut. A shear thickness vibration's k² is under 0.1% in any cut.", "In a film that its substrate holds in the plane, the transverse coefficient e₃₁,f, which is the charge on its faces for a stretch in the plane, is up to 0.01 C/m² in size, with the film's normal along (x, y, z) = (0.35, 0.93, 0.14). The harvesting figure e₃₁,f²/ε is under 0.1 GPa.", "The largest shear coefficient of any cut is 0.1 pC/N in size, with the field along any direction normal to c, and the shear in the plane normal to the field. The crystal isn't polar, so an equal pressure on all sides gives no polarisation.", "No total e here reaches 0.1 C/m², and two programs' values can differ by 0.02 C/m², so e and the figures that follow from it are rough."]}, "run_times": {"this_property": ["r²SCAN DFPT Γ-point phonons, permittivity and Born charges with their ground state (28 atoms, 36 k-points, further k-points of its own for the field's response): 42 s on 16 vCPUs (AMD EPYC).", "r²SCAN single point with Berry-phase polarisation, 5 runs (28 atoms, 48 k-points): 30 to 55 s each on 4 vCPUs (Intel Xeon), summing to 3.5 min.", "Together these used 25 vCPU-minutes."]}}